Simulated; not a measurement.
{"material": "amorphous SiO₂/largely crystalline HfO₂ with an oxide layer of 50% Ag and 50% Sr, at 10.9×10¹⁴ cations/cm²", "family": "thinner and thicker dipole layers between amorphous silica and largely crystalline hafnia", "design": {"dopant": "Ag", "codopant": "Sr", "share": 50, "cations": 12}, "added_cations_1e14_per_cm2": {"Ag": 5.44, "Sr": 5.44}, "method": "Learned potentials made this structure. NEP89 quenched the two films, and PET-MAD relaxed them, and then, with every mass set to 25 u, melted the middle of the stack at 5000 K, held it at 3200 K for 4.5 ps, cooled it to 1400 K in 9 ps and then to 100 K, and relaxed it. r²SCAN at 500 eV (PAW, Γ point, dipole correction) then relaxed it for up to 12 steps, towards 0.12 eV/Å. Atoms tagged 0 stayed where the potentials put them, and those tagged 2 moved as one body. The undoped stacks' and crystalline oxides' values were calculated beforehand in the DFT code, with the same PAW files. A threshold shift is the vacuum step of a blank, which is the same stack with a layer of HfO₂, less this stack's. The blank's layer has as many cations as this one. What HSE06 adds to the blank is taken from a blank with eight. No cell was tested for whether bonds still join the silica to the hafnia.", "check_against_measurements": "At this dose the method failed its check. With La, Al and Y, mean shifts from the blank were 0.37 V off, where predicting no shift gives 0.29, though the three came out in the measured order. From the stack with no layer, which wasn't the check's zero, they were 0.20 V off. The measured values were interpolated or scaled from other doses, and the other elements and quantities are unchecked at this one. No measured shift was compared for Ag. Measured with Sr alone, in other stacks: the most negative of five caps of unknown dose (Kirsch et al., Applied Physics Letters, 2008), whose shifts were 0.25 to 0.6 V in size (Sivasubramani et al., VLSI Symposium 2007).", "limits": "There is no silicon channel, gate metal or fixed charge, and the layer was put at the interface by hand. The potentials have no explicit long-range electrostatics. PET-MAD's energies favour large dipoles more than r²SCAN's do, so it probably exaggerates differences between layers. The slab's free faces can set its gap. The melt's height is fixed by an assumed volume for each oxide, which the added thickness mostly repeats.", "note": "This is one small glass. Its step scatters from glass to glass by 0.6 to 1.2 V, depending on the layer, so only the mean of many is a prediction. A state's shares are as the DFT code divides it among the atoms, and another division would give other shares.", "zero_of_the_shifts": "The blank only adds HfO₂ to HfO₂, which should shift nothing, yet its vacuum step lies 0.41 ± 0.05 V from that of the stack with no layer, for an unknown cause. So the zero of these shifts is unsure by about that much, and those from the blank were mostly more negative than the measured ones.", "threshold_shift_of_all_cells_V": {"mean": -1.502, "standard_error": 0.084, "cells": 121, "mean_from_the_stack_with_no_layer": -1.075}, "r2SCAN": {"vacuum_step_hafnia_less_silica_eV": -0.592, "slab_gap_eV": 2.312, "highest_filled_state_shares": {"O": 0.46, "Si": 0.01, "Hf": 0.0, "Ag": 0.51, "Sr": 0.01}, "lowest_empty_state_shares": {"O": 0.42, "Si": 0.02, "Hf": 0.02, "Ag": 0.48, "Sr": 0.07}, "threshold_shift_V": -1.065, "largest_force_left_eV_per_angstrom": 0.089, "dopants": {"Ag": {"effective_coordination_number": 2.49, "oxygen_bond_angstrom": 2.19, "share_of_its_oxygens_on_Si": 0.73, "share_of_its_oxygens_on_Hf": 0.18}, "Sr": {"effective_coordination_number": 5.54, "oxygen_bond_angstrom": 2.54, "share_of_its_oxygens_on_Si": 0.52, "share_of_its_oxygens_on_Hf": 0.56}}, "Si_O_Si_bridges": 42, "oxygens_on_one_Si": 12, "O_O_bonds": 0}, "structure_from_the_learned_potentials": {"cell_angstrom": [10.5, 10.5, 30.0], "elements": "O O O O O O O O Si O Si O O O Si O Si O O Si O Si O O Si Si Si O O O Si O O O Si O Si O O O Si O O O O O O O O Si Si Si Si O Si O O O O Si O O Si O Si O Si O O O Si Si Hf O O Hf Hf O O O O Hf O O O O O Hf O Hf O O O O Hf O O Hf O Hf O Hf O O O O O O Hf O O O O Hf Hf Hf O Hf O O Hf O O O Hf O Hf O O O Hf Hf O O Hf O Hf O O O Hf O Hf O Ag O O Sr Ag O O Sr O O O Ag Sr Ag Sr Sr Ag O Sr Ag O", "tags": "001010101101101100101000000111100101010101101000101000101111001110101011212122221212212111121121211212122211222212112122112122122122112111121211111111111111111111111", "positions_angstrom": [[5.346, 7.885, 5.605], [6.791, 5.822, 6.006], [6.4, 1.065, 10.362], [0.037, 2.566, 6.821], [5.966, 8.528, 16.482], [3.437, 4.273, 8.24], [5.667, 6.395, 14.757], [1.665, 0.792, 5.852], [3.426, 8.809, 11.188], [5.855, 3.556, 11.384], [1.586, 2.216, 6.615], [7.56, 5.082, 10.284], [10.141, 7.907, 11.28], [2.336, 8.826, 7.351], [7.873, 0.705, 9.683], [1.709, 3.35, 10.07], [7.77, 0.373, 6.453], [4.191, 5.452, 5.981], [7.312, 4.917, 13.134], [1.474, 7.513, 7.828], [5.721, 6.265, 11.706], [8.383, 5.905, 6.275], [7.542, 0.557, 8.049], [5.347, 9.317, 7.801], [9.937, 8.491, 6.065], [5.214, 8.133, 8.916], [2.143, 9.734, 5.99], [8.155, 5.938, 15.536], [4.839, 8.671, 12.088], [3.834, 8.313, 9.716], [8.916, 8.961, 11.628], [5.153, 6.782, 8.0], [8.458, 3.424, 8.14], [0.003, 3.27, 11.967], [2.932, 2.97, 9.055], [8.462, 9.738, 10.279], [5.375, 6.476, 6.403], [7.59, 8.19, 12.246], [8.534, 5.994, 7.9], [2.335, 7.726, 11.818], [9.028, 3.075, 6.642], [1.092, 0.754, 13.693], [10.01, 4.769, 9.661], [8.937, 9.77, 6.154], [1.074, 5.605, 11.47], [9.098, 7.178, 5.528], [3.725, 9.862, 5.549], [1.899, 6.135, 7.048], [8.968, 1.714, 10.236], [8.52, 4.809, 9.01], [6.158, 7.827, 11.57], [2.922, 4.879, 6.809], [5.168, 9.394, 6.172], [10.449, 7.977, 7.519], [10.169, 0.124, 14.203], [0.84, 8.941, 5.286], [6.39, 8.102, 9.988], [2.776, 10.227, 11.362], [9.534, 10.007, 12.702], [6.902, 5.298, 14.723], [6.382, 10.398, 5.74], [2.355, 1.893, 8.001], [1.042, 7.14, 10.972], [4.097, 2.301, 9.944], [6.648, 4.926, 11.623], [8.192, 1.866, 5.945], [5.29, 2.046, 11.035], [2.261, 3.598, 6.017], [1.447, 7.243, 9.417], [8.988, 4.465, 5.79], [0.509, 4.227, 10.791], [4.929, 7.504, 15.784], [3.881, 2.412, 24.289], [1.306, 9.421, 18.999], [2.592, 4.165, 24.659], [5.38, 7.833, 18.604], [1.216, 4.164, 23.189], [0.094, 9.414, 22.893], [7.873, 5.907, 22.699], [7.868, 9.409, 22.698], [3.819, 3.946, 20.096], [3.878, 9.412, 24.29], [4.404, 6.705, 17.141], [5.347, 5.913, 22.891], [5.032, 7.662, 24.71], [6.707, 2.036, 18.768], [2.62, 9.412, 22.707], [8.764, 5.936, 17.43], [10.255, 7.383, 17.5], [0.357, 4.207, 19.337], [5.343, 5.956, 19.588], [7.838, 7.661, 24.651], [4.39, 1.624, 17.358], [3.984, 9.417, 18.554], [1.215, 7.665, 23.191], [7.424, 7.158, 18.393], [2.587, 0.662, 24.661], [2.784, 9.434, 20.411], [1.466, 7.754, 21.086], [3.884, 5.912, 24.287], [6.485, 0.677, 21.06], [6.467, 4.164, 23.184], [4.826, 1.482, 12.476], [10.278, 7.665, 24.714], [5.034, 4.163, 24.712], [2.59, 7.665, 24.662], [10.384, 9.435, 15.266], [1.419, 4.142, 21.102], [9.126, 9.412, 24.282], [2.623, 5.916, 22.706], [0.096, 2.414, 22.893], [5.342, 9.414, 22.894], [6.812, 4.092, 21.054], [9.128, 2.413, 24.283], [5.181, 0.634, 18.814], [10.484, 0.715, 19.444], [5.03, 0.664, 24.714], [2.676, 2.412, 20.628], [7.836, 0.665, 24.647], [10.276, 0.663, 24.711], [0.24, 7.543, 19.495], [7.607, 4.63, 18.414], [7.839, 4.166, 24.66], [6.833, 7.697, 21.018], [6.459, 0.664, 23.182], [7.87, 2.421, 22.699], [7.702, 9.524, 20.611], [0.099, 5.915, 22.898], [10.281, 4.162, 24.713], [1.432, 0.618, 21.074], [1.213, 0.664, 23.189], [9.128, 5.911, 24.285], [9.447, 2.856, 19.681], [9.351, 8.901, 19.733], [6.462, 7.664, 23.181], [3.946, 7.752, 20.387], [3.206, 5.859, 20.56], [3.877, 0.797, 20.341], [10.205, 4.42, 17.384], [2.622, 2.41, 22.707], [7.312, 5.846, 20.191], [5.344, 2.414, 22.894], [7.688, 2.318, 20.506], [1.387, 2.375, 19.062], [3.138, 6.23, 13.622], [9.526, 5.869, 19.778], [6.589, 9.618, 18.888], [8.41, 9.204, 16.898], [3.517, 2.707, 15.873], [2.884, 4.338, 14.777], [6.532, 3.901, 15.489], [0.646, 0.999, 11.175], [9.059, 1.223, 14.687], [8.983, 0.672, 20.754], [1.76, 5.92, 19.153], [1.434, 3.441, 13.547], [1.749, 8.671, 16.63], [5.733, 2.574, 14.039], [5.271, 4.114, 17.958], [3.428, 10.496, 13.718], [1.322, 4.554, 16.106], [9.567, 0.62, 17.765], [8.504, 2.529, 16.831], [8.467, 2.24, 12.698], [3.676, 8.229, 15.025]]}, "structure_after_r2SCAN": {"cell_angstrom": [10.5, 10.5, 30.0], "elements": "O O O O O O O O Si O Si O O O Si O Si O O Si O Si O O Si Si Si O O O Si O O O Si O Si O O O Si O O O O O O O O Si Si Si Si O Si O O O O Si O O Si O Si O Si O O O Si Si Hf O O Hf Hf O O O O Hf O O O O O Hf O Hf O O O O Hf O O Hf O Hf O Hf O O O O O O Hf O O O O Hf Hf Hf O Hf O O Hf O O O Hf O Hf O O O Hf Hf O O Hf O Hf O O O Hf O Hf O Ag O O Sr Ag O O Sr O O O Ag Sr Ag Sr Sr Ag O Sr Ag O", "tags": "001010101101101100101000000111100101010101101000101000101111001110101011212122221212212111121121211212122211222212112122112122122122112111121211111111111111111111111", "positions_angstrom": [[5.346, 7.885, 5.605], [6.791, 5.822, 6.006], [6.369, 1.028, 10.323], [0.037, 2.566, 6.821], [6.113, 8.611, 16.16], [3.437, 4.273, 8.24], [5.802, 6.453, 14.501], [1.665, 0.792, 5.852], [3.402, 8.823, 11.136], [5.84, 3.553, 11.297], [1.586, 2.216, 6.615], [7.478, 5.117, 10.176], [10.075, 7.81, 11.182], [2.336, 8.826, 7.351], [7.843, 0.676, 9.669], [1.7, 3.368, 10.041], [7.77, 0.373, 6.453], [4.191, 5.452, 5.981], [7.402, 4.937, 12.94], [1.474, 7.513, 7.828], [5.664, 6.259, 11.633], [8.383, 5.905, 6.275], [7.542, 0.557, 8.049], [5.347, 9.317, 7.801], [9.937, 8.491, 6.065], [5.214, 8.133, 8.916], [2.143, 9.734, 5.99], [8.314, 6.052, 15.231], [4.814, 8.681, 12.039], [3.816, 8.279, 9.685], [8.896, 8.898, 11.526], [5.153, 6.782, 8.0], [8.458, 3.424, 8.14], [0.033, 3.216, 11.963], [2.932, 2.97, 9.055], [8.443, 9.699, 10.193], [5.375, 6.476, 6.403], [7.569, 8.181, 12.21], [8.534, 5.994, 7.9], [2.265, 7.806, 11.779], [9.028, 3.075, 6.642], [1.093, 0.736, 13.436], [9.978, 4.768, 9.721], [8.937, 9.77, 6.154], [1.099, 5.596, 11.483], [9.098, 7.178, 5.528], [3.725, 9.862, 5.549], [1.899, 6.135, 7.048], [8.924, 1.698, 10.221], [8.52, 4.809, 9.01], [6.125, 7.817, 11.552], [2.922, 4.879, 6.809], [5.168, 9.394, 6.172], [10.449, 7.977, 7.519], [10.205, 0.063, 13.994], [0.84, 8.941, 5.286], [6.388, 8.115, 9.978], [2.814, 10.272, 11.258], [9.576, 9.956, 12.534], [7.038, 5.371, 14.507], [6.382, 10.398, 5.74], [2.355, 1.893, 8.001], [1.023, 7.114, 10.95], [4.079, 2.273, 9.927], [6.606, 4.937, 11.516], [8.192, 1.866, 5.945], [5.289, 2.035, 10.996], [2.261, 3.598, 6.017], [1.449, 7.214, 9.401], [8.988, 4.465, 5.79], [0.51, 4.216, 10.835], [5.08, 7.564, 15.513], [4.066, 2.456, 23.922], [1.492, 9.445, 18.657], [2.777, 4.209, 24.292], [5.561, 7.886, 18.321], [1.401, 4.208, 22.823], [0.279, 9.458, 22.526], [8.058, 5.951, 22.332], [8.053, 9.453, 22.331], [3.99, 3.998, 19.756], [4.063, 9.456, 23.923], [4.556, 6.774, 16.866], [5.532, 5.957, 22.525], [5.217, 7.706, 24.344], [6.922, 2.073, 18.407], [2.805, 9.456, 22.34], [8.923, 5.987, 17.121], [10.405, 7.41, 17.193], [0.548, 4.243, 18.964], [5.523, 5.998, 19.277], [8.023, 7.705, 24.284], [4.518, 1.749, 17.16], [4.185, 9.493, 18.257], [1.4, 7.709, 22.824], [7.591, 7.207, 18.07], [2.772, 0.706, 24.294], [2.964, 9.488, 20.063], [1.669, 7.769, 20.729], [4.069, 5.956, 23.92], [6.659, 0.734, 20.677], [6.652, 4.208, 22.818], [4.87, 1.49, 12.449], [10.464, 7.709, 24.348], [5.219, 4.207, 24.345], [2.775, 7.709, 24.296], [10.553, 9.375, 15.003], [1.587, 4.184, 20.732], [9.312, 9.456, 23.915], [2.809, 5.96, 22.339], [0.281, 2.458, 22.526], [5.528, 9.458, 22.528], [6.992, 4.125, 20.703], [9.313, 2.457, 23.916], [5.383, 0.692, 18.545], [10.672, 0.763, 19.093], [5.215, 0.707, 24.347], [2.855, 2.464, 20.265], [8.022, 0.709, 24.28], [10.462, 0.707, 24.344], [0.406, 7.567, 19.174], [7.792, 4.672, 18.115], [8.024, 4.209, 24.293], [6.995, 7.758, 20.655], [6.645, 0.708, 22.815], [8.055, 2.465, 22.332], [7.892, 9.572, 20.254], [0.284, 5.959, 22.531], [10.466, 4.206, 24.346], [1.605, 0.666, 20.708], [1.398, 0.708, 22.822], [9.313, 5.955, 23.918], [9.637, 2.885, 19.294], [9.542, 8.932, 19.422], [6.647, 7.708, 22.814], [4.127, 7.801, 20.044], [3.373, 5.913, 20.207], [4.056, 0.85, 20.049], [10.365, 4.477, 17.024], [2.807, 2.454, 22.34], [7.493, 5.888, 19.872], [5.529, 2.458, 22.527], [7.888, 2.372, 20.146], [1.579, 2.425, 18.684], [3.007, 6.36, 13.689], [9.702, 5.897, 19.447], [6.783, 9.669, 18.537], [8.543, 9.25, 16.571], [3.524, 2.756, 15.695], [2.967, 4.31, 14.36], [6.692, 3.997, 15.314], [0.648, 0.997, 10.964], [9.084, 1.11, 14.527], [9.16, 0.722, 20.395], [1.932, 5.963, 18.78], [1.63, 2.8, 13.651], [1.888, 8.566, 16.356], [5.802, 2.628, 13.964], [5.46, 4.155, 17.659], [3.485, 10.509, 13.622], [1.437, 4.673, 15.698], [9.76, 0.636, 17.425], [8.663, 2.564, 16.569], [8.481, 2.221, 12.575], [3.802, 8.27, 14.772]]}, "run_times": ["melt and quench of 2 cells with the learned potential PET-MAD, 64 runs (165 atoms): 2,866 to 7,043 s each on 4 vCPUs (AMD EPYC, Intel Xeon).", "r²SCAN relaxation, 124 runs (165 atoms): 115 to 1,288 s each on 16 vCPUs (AMD EPYC, Intel Xeon).", "HSE06 single point, 4 runs (165 atoms): 513 to 999 s each on 16 vCPUs (AMD EPYC, Intel Xeon)."]}